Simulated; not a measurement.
{"formula": "Ba2Co(SeO3)2Cl2", "space_group": "Pnnm", "property": "magnetic ordering temperature, exchange couplings and magnons", "method": {"name": "r²SCAN+U (U = 2.3 eV on Co) fit to collinear orders' energies, with a classical Monte Carlo", "program": "The DFT code and UppASD 6.0.2", "known_error": "On oxides and fluorides with a U it was mostly too low, and came within a quarter of the measured ordering temperature for 7 of 9 in our first test but only 1 of 11 in a second, where it gave 0.1 to 2 times the measured one, and it was far too high for a ferromagnetic iodide."}, "notes": ["The couplings are from the energies of collinear orders, with the relaxed crystal held. 11 runs were made, in cells of up to 52 atoms. The k-meshes have 12 to 24 points.", "The Curie–Weiss temperature is much rougher than an ordering temperature, and can have the wrong sign where couplings compete.", "A coupling's neighbours are the number of such pairs that an atom of its first site has, on average.", "With the same couplings, quantum spins S would have mean-field and Curie–Weiss temperatures (S + 1)/S times as large as these classical ones.", "With a U the couplings and magnons may still be too strong. Classical spins order too low, which can hide that in the temperature.", "The remaining notes are on the crystal's structure and ground state.", "In our tests on oxides, the gap in r²SCAN with a U missed measured ones by 0.5 eV on average, and was about as often too wide as too narrow.", "r²SCAN+U can choose the wrong magnetic order, or give one to a crystal that really has none."], "caution": "Some of these results are doubtful; see the notes after them.", "values": {"neel_temperature_K": null, "mean_field_temperature_K": 11, "curie_weiss_temperature_K": -11, "model_keeps_the_order": true, "magnon_bandwidth_meV": 1.9, "fastest_magnon_speed_km_per_s": 1.6, "mean_spins_with_what_they_induce_μB": {"Co": 3.0}, "chief_couplings": [{"pair": "Co–Co", "distance_Å": 5.4, "neighbours": 2, "spins": "opposed", "J_meV": -1.41}, {"pair": "Co–Co", "distance_Å": 7.68, "neighbours": 8, "spins": "half opposed", "J_meV": -0.01}, {"pair": "Co–Co", "distance_Å": 8.67, "neighbours": 4, "spins": "opposed", "J_meV": 0.0}]}, "structure": {"cell": {"a": 6.781, "b": 12.687, "c": 5.398}, "sites": [["Ba", "4g", 0.2981, 0.269, 0], ["Co", "2a", 0, 0, 0], ["Se", "4g", 0.2459, 0.5728, 0], ["Cl", "4g", 0.3218, 0.897, 0], ["O", "4g", 0.0881, 0.6745, 0], ["O", "8h", 0.1005, 0.1086, 0.2599]], "relaxed_in": "r²SCAN+U (U = 2.3 eV on Co)", "starting_structure": "a measured one from the Crystallography Open Database"}, "ground_state": {"method": "r²SCAN+U", "program": "dft", "energy_above_hull_meV_per_atom": 0, "magnetic_order": "antiferromagnetic"}, "notes_on_the_results": {"notes": ["They are fitted to E = −Σ J e·e over pairs of unit vectors, so a positive J favours parallel spins. There are 4 couplings, out to 8.7 Å, which take in those of longer bonds. Of the couplings, 1 is too small to tell from none, and taken as none. The fit misses the energies by 0.00 meV per spin, where those energies span 2.9 meV per spin.", "All of one atom's couplings add up to: Co +2.84 meV. In such a sum each counts as positive where it favours this order. In the model, parallel spins lie 2.9 meV per spin above this order, with the structure held.", "In the model this order is stable against every small turn, so no spiral, canting or other order lies lower.", "In a classical Monte Carlo (UppASD) it orders at 0.82 K, against 11 K in mean field. Its couplings of over a twentieth of the strongest join the spins only into chains. The Monte Carlo's figure then rests on what little holds the order together, and on the shape of the sample that was simulated, so it isn't given as a value. Whether and where the real crystal orders would also depend on quantum fluctuations and on the anisotropy, which is left out.", "The magnons are from linear spin-wave theory without anisotropy. The lowest branch's long waves travel at up to 1.4 km/s. Another branch, with little or no gap, reaches 1.6 km/s, by the same theory in our own scripts. The second is taken as the magnons' speed."]}, "run_times": {"this_property": ["r²SCAN+U single point, 10 runs (spin-polarised): from 16 s (26 atoms, 24 k-points) to 39 s (52 atoms, 16 k-points) on 16 vCPUs, summing to 5.4 min.", "r²SCAN+U single point (26 atoms, 24 k-points, spin-polarised): 35 s on 4 vCPUs (AMD EPYC).", "UppASD, classical Heisenberg Monte Carlo temperature scan with the model's ground state and spin waves (4 spins and 28 couplings per cell, supercells of some thousands of spins): 20 s on 16 vCPUs (AMD EPYC).", "Together these used 94 vCPU-minutes."]}}